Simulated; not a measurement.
{"material": "OsB₂ on ZnO(000-1)", "family": "contacts to zinc oxide and gallium oxide", "design": {"semiconductor": "ZnO", "face": "(000-1)", "contact": "OsB2"}, "name": "OsB₂ on ZnO(000-1)", "semiconductor": "ZnO", "semiconductor_face": "(000-1)", "contact": "OsB2", "contact_structure": "relaxed from COD 1510804", "contact_space_group": "Pmmn", "spin": "none, so any magnetic order is left out", "terminating_element": null, "segregated_element": null, "method": "Periodic cells of alternating semiconductor and contact, each with two interfaces and its own orientation of the contact, which takes the strain. The learned potential PET-MAD chose each cell's endings and arrangement. Our DFT code then relaxed all but the semiconductor's middle in r²SCAN (PAW, 480 eV). A barrier joins r²SCAN's Fermi level to the bulk's HSE06 band edges through the electrostatic potential in that middle, with spin–orbit coupling in the valence edge. It is the named face's, and the interface energy is the mean of that face's and the opposite one's. The interface energy is against the bulk semiconductor and the strained contact, whose strain energy is the learned potential's, at the chemical potentials given, which are in the middle of any range that is left free, and against the pure element for any added atoms. That with no reservoir has each cell at the potentials that favour it least, of those that the two crystals allow. A relaxation has settled once its forces are under 0.12 eV/Å and the next step promises under 0.03 eV, or once they are under 0.35 eV/Å and two steps have gained under 0.03 eV.", "check_against_measurements": {"summary": "This method failed its comparison with measurements on such contacts. Against published electron barriers of 28 contacts on ZnO and β-Ga₂O₃, it was 0.57 eV off (root mean square), and 0.28 eV too low on average. The difference between two contacts was 0.75 eV off, which is worse than the 0.25 eV of predicting none, as it makes barriers vary with the metal far more than measured ones do. Compounds and interface energies are unchecked. That comparison came before the search was made to favour stoichiometric faces, and a rerun of most of its cases was still worse than predicting none. The calculated gaps of ZnO and β-Ga₂O₃ are only 2.50 and 4.19 eV, against a measured 3.35 (as quoted in Allen's thesis, University of Canterbury, 2008) and 4.88 (as quoted by Mock et al., Physical Review B 96, 245205, 2017), so hole barriers are probably too low. So these values are this method's, and aren't known to be a real contact's.", "properties": {}}, "notes": ["on this polar face the barrier is rough, as the potential's slope in the semiconductor's middle is followed in a straight line to the face", "every interface is clean and at 0 K; the search lets the outer 3 to 4 Å of each crystal mix, which for a reactive metal can take up most or all of the contact, as that may be only 11 Å thick", "the search is short and can miss the lowest arrangement, and the barriers have no image lowering or band bending", "the k-mesh is shifted to leave out the zone's centre, so states at a band's very edge aren't sampled; a negative barrier means that the Fermi level lies in the band, and its size is rough", "VASP supplied the band edges' small steps from the k-mesh to the true extrema, and the spin–orbit shift", "in choosing the cells, any more or less O than a stoichiometric face has was priced at whichever end of the semiconductor's range of chemical potentials favours it least", "the search could add or remove outer atoms, so the element that meets the contact needn't be the one that usually ends this face"], "caution": "Some of these results are doubtful; see the notes after them.", "electron_barrier_eV": 0.07, "hole_barrier_eV": 2.42, "hse06_band_gap_eV": 2.5, "interface_energy_J_per_m2": 0.87, "interface_energy_with_no_reservoir_J_per_m2": 2.04, "values_are": "means over the cells", "cells_without_a_result": 0, "barrier_standard_error_eV": 0.4, "barrier_standard_error_is": "from these cells' scatter", "chemical_potentials_against_the_elements_eV": {"Zn": -1.64, "O": -1.64, "Os": -0.35, "B": -0.17}, "cells": [{"contact_face": "(001)", "contact_strains_percent": [3.7, -2.5], "area_angstrom2": 27.3, "formula": "B24O27Os12Zn24", "electron_barrier_eV": 0.58, "hole_barrier_eV": 1.92, "interface_energy_J_per_m2": 0.32, "rough_electron_barrier_at_the_opposite_face_eV": -0.82, "k_mesh": [6, 6, 1], "largest_force_eV_per_angstrom": 0.105, "relaxation_settled": true, "thickest_mixed_layer_angstrom": 0.2, "contact_atoms": 36, "contact_atoms_over_3.6_angstrom_from_the_semiconductors": 21, "structure_from_the_learned_potential": {"lattice_angstrom": [[4.858, 2.805, 0.0], [-4.858, 2.805, 0.0], [0.127, 2.306, 35.578]], "species": ["B", "B", "B", "B", "Os", "Os", "Os", "Os", "B", "B", "B", "B", "O", "O", "O", "Zn", "Zn", "Zn", "O", "O", "O", "Zn", "Zn", "Zn", "Zn", "O", "O", "O", "Zn", "Zn", "Zn", "O", "O", "O", "Zn", "Zn", "Zn", "O", "O", "O", "Zn", "Zn", "Zn", "O", "O", "O", "Zn", "Zn", "Zn", "O", "O", "O", "Zn", "Zn", "Zn", "O", "O", "O", "Zn", "Zn", "O", "O", "O", "B", "B", "B", "B", "Os", "Os", "Os", "Os", "B", "B", "B", "B", "B", "B", "B", "B", "Os", "Os", "Os", "Os", "B", "B", "B", "B"], "cartesian_positions_angstrom": [[1.094, 3.109, -14.852], [-2.822, 1.938, -14.88], [3.493, 1.661, -14.89], [-0.418, 0.491, -14.859], [-0.864, 2.496, -14.113], [1.549, 1.098, -14.084], [1.605, 4.029, -12.785], [3.897, 2.394, -12.806], [0.834, 0.332, -11.977], [1.856, 2.084, -11.991], [-1.802, 0.725, -11.244], [0.168, 4.146, -11.275], [1.316, 1.232, -10.97], [-1.631, 1.088, -10.013], [-0.175, 3.734, -10.082], [-1.636, 2.922, -11.637], [-1.614, 0.944, -8.111], [-0.002, 3.739, -8.162], [1.613, 2.82, -7.53], [-1.616, 2.819, -7.51], [-4.857, 2.798, -7.529], [1.617, 0.944, -7.895], [-1.609, 2.805, -5.5], [-0.01, -0.006, -5.508], [1.617, 2.822, -5.508], [1.617, 0.941, -4.945], [-1.619, 0.937, -4.929], [0.001, 3.744, -4.923], [1.619, 0.935, -2.929], [-1.619, 0.935, -2.929], [0.0, 3.74, -2.929], [-1.619, 2.805, -2.296], [0.0, 0.0, -2.296], [1.619, 2.805, -2.296], [-1.619, 2.805, -0.316], [0.0, 0.0, -0.316], [1.619, 2.805, -0.316], [1.619, 0.935, 0.316], [-1.619, 0.935, 0.316], [0.0, 3.74, 0.316], [1.619, 0.935, 2.296], [-1.619, 0.935, 2.296], [0.0, 3.74, 2.296], [-1.619, 2.805, 2.929], [0.0, 0.0, 2.929], [1.619, 2.805, 2.929], [-1.62, 2.803, 4.896], [-0.0, -0.01, 4.907], [1.616, 2.803, 4.91], [1.621, 0.924, 5.53], [-1.612, 0.94, 5.53], [-0.012, 3.735, 5.55], [1.635, 0.997, 7.498], [3.18, 3.725, 7.495], [0.044, 3.668, 7.523], [1.636, 2.799, 8.113], [-4.844, 2.798, 8.107], [-1.648, 2.801, 8.218], [-0.117, 5.491, 9.951], [-1.697, 2.733, 10.105], [-0.062, 3.676, 10.699], [-1.286, 1.03, 10.935], [-3.113, 3.375, 11.558], [0.18, 3.731, 12.02], [3.253, 3.409, 12.161], [2.178, 1.494, 12.618], [-3.647, 2.564, 12.673], [1.642, 3.413, 13.476], [-0.77, 4.857, 13.516], [-3.222, 3.434, 14.697], [-0.804, 2.019, 14.73], [1.155, 2.606, 15.507], [2.1, 4.247, 15.506], [-1.27, 4.009, 15.518], [4.546, 2.853, 15.522], [-3.694, 2.61, 16.655], [-1.276, 1.2, 16.644], [-0.319, 2.854, 16.641], [2.113, 1.452, 16.661], [1.62, 3.438, 17.476], [-0.804, 4.84, 17.488], [-0.744, 1.989, 18.73], [-3.162, 3.408, 18.742], [2.141, 4.236, 19.555], [4.596, 2.825, 19.56], [1.189, 2.585, 19.556], [-1.218, 3.973, 19.563]]}, "structure_relaxed_in_r2scan": {"lattice_angstrom": [[4.858, 2.805, 0.0], [-4.858, 2.805, 0.0], [0.168, 2.319, 35.533]], "species": ["B", "B", "B", "B", "Os", "Os", "Os", "Os", "B", "B", "B", "B", "O", "O", "O", "Zn", "Zn", "Zn", "O", "O", "O", "Zn", "Zn", "Zn", "Zn", "O", "O", "O", "Zn", "Zn", "Zn", "O", "O", "O", "Zn", "Zn", "Zn", "O", "O", "O", "Zn", "Zn", "Zn", "O", "O", "O", "Zn", "Zn", "Zn", "O", "O", "O", "Zn", "Zn", "Zn", "O", "O", "O", "Zn", "Zn", "O", "O", "O", "B", "B", "B", "B", "Os", "Os", "Os", "Os", "B", "B", "B", "B", "B", "B", "B", "B", "Os", "Os", "Os", "Os", "B", "B", "B", "B"], "cartesian_positions_angstrom": [[1.021, 3.113, -14.824], [-2.891, 1.93, -14.844], [3.447, 1.684, -14.844], [-0.484, 0.508, -14.823], [-0.937, 2.507, -14.052], [1.485, 1.111, -13.996], [1.546, 3.991, -12.77], [3.874, 2.413, -12.763], [0.85, 0.274, -11.886], [1.883, 2.059, -11.894], [-1.9, 0.678, -11.241], [0.138, 4.226, -11.252], [1.381, 1.158, -10.876], [-1.698, 1.21, -10.047], [-0.228, 3.752, -10.068], [-1.576, 2.852, -11.486], [-1.572, 0.94, -8.156], [0.038, 3.727, -8.168], [1.656, 2.805, -7.548], [-1.586, 2.811, -7.511], [-4.821, 2.801, -7.545], [1.657, 0.933, -7.961], [-1.595, 2.801, -5.512], [0.008, -0.006, -5.528], [1.635, 2.816, -5.529], [1.631, 0.938, -4.936], [-1.603, 0.931, -4.923], [0.02, 3.741, -4.921], [1.619, 0.935, -2.929], [-1.619, 0.935, -2.929], [0.0, 3.74, -2.929], [-1.619, 2.805, -2.296], [0.0, 0.0, -2.296], [1.619, 2.805, -2.296], [-1.619, 2.805, -0.316], [0.0, 0.0, -0.316], [1.619, 2.805, -0.316], [1.619, 0.935, 0.316], [-1.619, 0.935, 0.316], [0.0, 3.74, 0.316], [1.619, 0.935, 2.296], [-1.619, 0.935, 2.296], [0.0, 3.74, 2.296], [-1.619, 2.805, 2.929], [0.0, 0.0, 2.929], [1.619, 2.805, 2.929], [-1.622, 2.803, 4.896], [-0.003, -0.012, 4.911], [1.614, 2.801, 4.921], [1.619, 0.918, 5.524], [-1.613, 0.941, 5.526], [-0.017, 3.733, 5.546], [1.634, 0.983, 7.502], [3.179, 3.735, 7.5], [0.031, 3.664, 7.529], [1.631, 2.794, 8.073], [-4.853, 2.796, 8.102], [-1.654, 2.801, 8.239], [-0.144, 5.461, 9.949], [-1.675, 2.729, 10.144], [-0.026, 3.664, 10.684], [-1.332, 0.988, 10.904], [-3.115, 3.406, 11.555], [0.192, 3.77, 12.024], [3.221, 3.364, 12.152], [2.208, 1.582, 12.555], [-3.65, 2.55, 12.624], [1.641, 3.44, 13.478], [-0.769, 4.856, 13.51], [-3.204, 3.427, 14.685], [-0.784, 2.016, 14.734], [1.174, 2.614, 15.524], [2.121, 4.236, 15.53], [-1.242, 4.009, 15.53], [4.552, 2.844, 15.54], [-3.68, 2.607, 16.651], [-1.255, 1.198, 16.635], [-0.302, 2.849, 16.63], [2.132, 1.451, 16.654], [1.647, 3.431, 17.502], [-0.781, 4.831, 17.508], [-0.77, 2.019, 18.717], [-3.196, 3.426, 18.723], [2.128, 4.253, 19.57], [4.572, 2.848, 19.582], [1.174, 2.604, 19.571], [-1.242, 3.992, 19.584]]}}, {"contact_face": "(011)", "contact_strains_percent": [4.3, -2.5], "area_angstrom2": 36.3, "formula": "B34O36Os16Zn32", "electron_barrier_eV": 0.36, "hole_barrier_eV": 2.14, "interface_energy_J_per_m2": 0.39, "rough_electron_barrier_at_the_opposite_face_eV": -0.17, "k_mesh": [6, 4, 1], "largest_force_eV_per_angstrom": 0.142, "relaxation_settled": true, "thickest_mixed_layer_angstrom": 0.0, "contact_atoms": 50, "contact_atoms_over_3.6_angstrom_from_the_semiconductors": 29, "structure_from_the_learned_potential": {"lattice_angstrom": [[4.858, 2.805, 0.0], [-3.239, 5.61, 0.0], [0.807, 0.658, 35.234]], "species": ["B", "B", "B", "B", "Os", "Os", "Os", "Os", "B", "B", "B", "B", "O", "O", "B", "O", "Zn", "O", "Zn", "O", "Zn", "Zn", "O", "O", "O", "Zn", "Zn", "Zn", "Zn", "Zn", "O", "O", "O", "O", "Zn", "Zn", "Zn", "Zn", "O", "O", "O", "O", "Zn", "Zn", "Zn", "Zn", "O", "O", "O", "O", "Zn", "Zn", "Zn", "Zn", "O", "O", "O", "O", "Zn", "Zn", "Zn", "Zn", "O", "O", "O", "O", "Zn", "Zn", "Zn", "Zn", "O", "O", "O", "O", "Zn", "Zn", "O", "Zn", "O", "O", "O", "B", "B", "B", "B", "B", "Os", "Os", "Os", "Os", "B", "B", "B", "B", "B", "B", "B", "B", "Os", "Os", "Os", "Os", "B", "B", "B", "B", "B", "B", "B", "B", "Os", "Os", "Os", "Os", "B", "B", "B", "B"], "cartesian_positions_angstrom": [[2.164, 3.069, -13.937], [-0.312, 1.63, -13.947], [-0.435, 4.646, -13.202], [2.071, 6.092, -13.166], [-2.438, 5.414, -12.98], [-0.035, 6.843, -12.802], [0.66, 2.825, -12.492], [3.033, 4.284, -12.435], [1.013, 5.0, -12.235], [-1.349, 3.579, -11.949], [-1.693, 6.693, -11.377], [0.472, 7.834, -10.928], [-1.343, 3.879, -10.56], [3.285, 3.443, -10.403], [-2.268, 4.916, -10.524], [-1.812, 6.21, -10.045], [1.255, 4.027, -10.232], [1.349, 7.206, -10.007], [3.259, 3.746, -8.224], [1.668, 2.797, -7.507], [-1.651, 6.547, -8.018], [1.571, 6.533, -8.052], [-1.602, 2.819, -7.616], [-0.035, 5.615, -7.472], [-0.039, 0.015, -7.488], [0.031, 3.768, -8.152], [-1.614, 2.806, -5.569], [-0.005, 5.608, -5.476], [-0.018, 0.008, -5.498], [1.631, 2.811, -5.509], [1.632, 6.542, -4.933], [1.612, 0.941, -4.915], [3.231, 3.764, -4.918], [-0.003, 3.729, -4.931], [1.619, 6.545, -2.929], [1.619, 0.935, -2.929], [3.239, 3.74, -2.929], [0.0, 3.74, -2.929], [-1.619, 2.805, -2.296], [0.0, 5.61, -2.296], [0.0, 0.0, -2.296], [1.619, 2.805, -2.296], [-1.619, 2.805, -0.316], [0.0, 5.61, -0.316], [0.0, 0.0, -0.316], [1.619, 2.805, -0.316], [1.619, 6.545, 0.316], [1.619, 0.935, 0.316], [3.239, 3.74, 0.316], [0.0, 3.74, 0.316], [1.619, 6.545, 2.296], [1.619, 0.935, 2.296], [3.239, 3.74, 2.296], [0.0, 3.74, 2.296], [-1.619, 2.805, 2.929], [0.0, 5.61, 2.929], [0.0, 0.0, 2.929], [1.619, 2.805, 2.929], [-1.62, 2.801, 4.904], [-0.011, 5.617, 4.908], [0.014, -0.008, 4.93], [1.61, 2.792, 4.887], [1.619, 6.522, 5.518], [1.63, 0.954, 5.572], [3.219, 3.733, 5.493], [0.005, 3.738, 5.553], [3.246, 3.651, 7.449], [0.039, 3.741, 7.499], [1.615, 6.562, 7.505], [1.553, 0.942, 7.57], [1.595, 8.388, 7.99], [-1.598, 2.767, 8.06], [-0.014, 5.608, 8.172], [1.63, 2.854, 8.329], [3.361, 5.245, 9.899], [-0.196, 5.527, 10.066], [1.287, 0.793, 10.443], [1.746, 2.73, 10.267], [-0.192, 3.653, 10.824], [3.716, 3.51, 10.843], [1.667, 5.685, 10.82], [0.205, 0.452, 11.234], [1.784, 5.606, 12.15], [-0.327, 3.764, 12.203], [-2.888, 5.425, 12.809], [-0.516, 6.864, 13.093], [3.165, 3.345, 13.2], [0.716, 1.966, 13.275], [-1.859, 3.594, 13.711], [0.509, 5.058, 13.728], [0.959, 7.24, 14.002], [-1.551, 5.761, 14.01], [1.643, 3.236, 14.71], [-0.837, 1.795, 14.717], [1.004, 1.44, 15.29], [3.432, 2.861, 15.258], [0.892, 4.455, 15.878], [-1.545, 3.045, 15.878], [-1.16, 5.188, 16.193], [1.275, 6.599, 16.186], [1.901, 2.709, 16.804], [-0.535, 1.304, 16.808], [-0.156, 3.46, 17.079], [2.27, 4.866, 17.088], [-0.247, 6.428, 17.749], [-2.687, 5.02, 17.75], [-0.876, 4.699, 18.292], [1.552, 6.099, 18.291], [2.276, 2.067, 18.947], [-0.164, 0.652, 18.945], [0.226, 2.811, 19.21], [2.658, 4.216, 19.225], [0.01, 5.94, 19.86], [-2.399, 4.529, 19.85], [1.216, 1.065, 20.138], [3.666, 2.464, 20.192], [1.105, 4.074, 20.735], [-1.309, 2.687, 20.769]]}, "structure_relaxed_in_r2scan": {"lattice_angstrom": [[4.858, 2.805, 0.0], [-3.239, 5.61, 0.0], [0.803, 0.631, 35.245]], "species": ["B", "B", "B", "B", "Os", "Os", "Os", "Os", "B", "B", "B", "B", "O", "O", "B", "O", "Zn", "O", "Zn", "O", "Zn", "Zn", "O", "O", "O", "Zn", "Zn", "Zn", "Zn", "Zn", "O", "O", "O", "O", "Zn", "Zn", "Zn", "Zn", "O", "O", "O", "O", "Zn", "Zn", "Zn", "Zn", "O", "O", "O", "O", "Zn", "Zn", "Zn", "Zn", "O", "O", "O", "O", "Zn", "Zn", "Zn", "Zn", "O", "O", "O", "O", "Zn", "Zn", "Zn", "Zn", "O", "O", "O", "O", "Zn", "Zn", "O", "Zn", "O", "O", "O", "B", "B", "B", "B", "B", "Os", "Os", "Os", "Os", "B", "B", "B", "B", "B", "B", "B", "B", "Os", "Os", "Os", "Os", "B", "B", "B", "B", "B", "B", "B", "B", "Os", "Os", "Os", "Os", "B", "B", "B", "B"], "cartesian_positions_angstrom": [[2.212, 3.013, -13.987], [-0.261, 1.61, -13.988], [-0.371, 4.581, -13.232], [2.108, 6.031, -13.141], [-2.365, 5.321, -13.066], [0.002, 6.799, -12.814], [0.736, 2.762, -12.519], [3.115, 4.197, -12.476], [1.049, 4.931, -12.23], [-1.293, 3.505, -11.98], [-1.65, 6.681, -11.404], [0.44, 7.824, -10.941], [-1.306, 3.785, -10.593], [3.2, 3.4, -10.394], [-2.203, 4.862, -10.608], [-1.731, 6.144, -10.092], [1.195, 4.163, -10.217], [1.392, 7.223, -10.088], [3.219, 3.768, -8.261], [1.657, 2.78, -7.495], [-1.676, 6.546, -8.075], [1.554, 6.538, -8.125], [-1.612, 2.844, -7.604], [-0.055, 5.657, -7.453], [-0.068, 0.023, -7.518], [0.045, 3.796, -8.121], [-1.625, 2.814, -5.584], [-0.014, 5.623, -5.479], [-0.03, 0.014, -5.537], [1.625, 2.809, -5.517], [1.626, 6.555, -4.919], [1.593, 0.94, -4.899], [3.227, 3.769, -4.909], [-0.011, 3.737, -4.919], [1.619, 6.545, -2.929], [1.619, 0.935, -2.929], [3.239, 3.74, -2.929], [0.0, 3.74, -2.929], [-1.619, 2.805, -2.296], [0.0, 5.61, -2.296], [0.0, 0.0, -2.296], [1.619, 2.805, -2.296], [-1.619, 2.805, -0.316], [0.0, 5.61, -0.316], [0.0, 0.0, -0.316], [1.619, 2.805, -0.316], [1.619, 6.545, 0.316], [1.619, 0.935, 0.316], [3.239, 3.74, 0.316], [0.0, 3.74, 0.316], [1.619, 6.545, 2.296], [1.619, 0.935, 2.296], [3.239, 3.74, 2.296], [0.0, 3.74, 2.296], [-1.619, 2.805, 2.929], [0.0, 5.61, 2.929], [0.0, 0.0, 2.929], [1.619, 2.805, 2.929], [-1.625, 2.812, 4.905], [-0.016, 5.63, 4.908], [0.009, -0.0, 4.935], [1.603, 2.807, 4.89], [1.614, 6.529, 5.523], [1.624, 0.964, 5.566], [3.216, 3.744, 5.488], [-0.003, 3.753, 5.551], [3.24, 3.678, 7.451], [0.013, 3.778, 7.502], [1.6, 6.574, 7.519], [1.539, 0.97, 7.57], [1.586, 8.406, 7.982], [-1.609, 2.785, 8.073], [-0.036, 5.637, 8.192], [1.612, 2.882, 8.299], [3.351, 5.287, 9.925], [-0.237, 5.588, 10.098], [1.233, 0.87, 10.442], [1.682, 2.805, 10.242], [-0.19, 3.703, 10.807], [3.656, 3.506, 10.833], [1.65, 5.709, 10.827], [0.158, 0.433, 11.191], [1.786, 5.626, 12.16], [-0.281, 3.723, 12.21], [-2.887, 5.451, 12.797], [-0.523, 6.902, 13.083], [3.158, 3.378, 13.186], [0.703, 1.983, 13.249], [-1.849, 3.625, 13.676], [0.503, 5.118, 13.755], [0.981, 7.257, 13.968], [-1.54, 5.774, 13.973], [1.648, 3.229, 14.696], [-0.827, 1.813, 14.714], [1.016, 1.425, 15.264], [3.456, 2.855, 15.237], [0.915, 4.434, 15.864], [-1.527, 3.033, 15.86], [-1.146, 5.164, 16.176], [1.291, 6.581, 16.167], [1.923, 2.694, 16.798], [-0.521, 1.307, 16.801], [-0.135, 3.448, 17.066], [2.286, 4.855, 17.073], [-0.216, 6.392, 17.728], [-2.66, 4.989, 17.737], [-0.844, 4.658, 18.268], [1.581, 6.064, 18.263], [2.322, 2.008, 18.923], [-0.115, 0.597, 18.919], [0.276, 2.758, 19.166], [2.703, 4.163, 19.187], [0.053, 5.88, 19.821], [-2.353, 4.469, 19.835], [1.257, 1.014, 20.112], [3.707, 2.409, 20.157], [1.149, 4.016, 20.72], [-1.259, 2.628, 20.75]]}}, {"contact_face": "(010)", "contact_strains_percent": [-0.7, -2.5], "area_angstrom2": 45.4, "formula": "B48O46Os20Zn45", "electron_barrier_eV": -0.71, "hole_barrier_eV": 3.21, "interface_energy_J_per_m2": 1.9, "rough_electron_barrier_at_the_opposite_face_eV": -0.14, "depth_of_the_deepest_atom_whose_bonding_differs_from_the_bulks_angstrom": 5.2, "k_mesh": [6, 4, 1], "largest_force_eV_per_angstrom": 0.091, "relaxation_settled": true, "thickest_mixed_layer_angstrom": 0.0, "contact_atoms": 68, "contact_atoms_over_3.6_angstrom_from_the_semiconductors": 41, "structure_from_the_learned_potential": {"lattice_angstrom": [[4.858, 2.805, 0.0], [-6.478, 5.61, 0.0], [-4.47, 1.272, 37.246]], "species": ["B", "B", "B", "B", "B", "B", "B", "B", "Os", "Os", "Os", "Os", "B", "B", "B", "B", "B", "B", "B", "Zn", "Zn", "O", "O", "O", "O", "Zn", "O", "Zn", "Zn", "Zn", "Zn", "O", "O", "O", "O", "O", "Zn", "Zn", "Zn", "Zn", "Zn", "Zn", "Zn", "Zn", "O", "O", "O", "O", "O", "Zn", "Zn", "Zn", "Zn", "Zn", "O", "O", "O", "O", "O", "Zn", "Zn", "Zn", "Zn", "Zn", "O", "O", "O", "O", "O", "Zn", "Zn", "Zn", "Zn", "Zn", "O", "O", "O", "O", "O", "Zn", "Zn", "Zn", "Zn", "Zn", "O", "O", "O", "O", "O", "Zn", "Zn", "Zn", "Zn", "Zn", "O", "O", "O", "O", "O", "Zn", "Zn", "Zn", "Zn", "Zn", "O", "O", "O", "O", "O", "B", "O", "B", "B", "B", "B", "B", "B", "B", "B", "Os", "Os", "Os", "Os", "B", "B", "B", "B", "B", "B", "B", "B", "Os", "Os", "Os", "Os", "B", "B", "B", "B", "B", "B", "B", "B", "Os", "Os", "Os", "Os", "B", "B", "B", "B", "B", "B", "B", "B", "Os", "Os", "Os", "Os"], "cartesian_positions_angstrom": [[-0.068, 4.628, -15.373], [-4.557, 6.716, -15.354], [-2.138, 8.09, -15.322], [-2.516, 3.215, -15.344], [0.143, 1.344, -14.844], [-1.855, 4.894, -14.837], [0.57, 6.305, -14.83], [2.578, 2.767, -14.781], [-0.841, 3.163, -13.991], [1.541, 4.595, -13.945], [-5.359, 5.257, -13.924], [-2.929, 6.653, -13.895], [0.351, 1.56, -13.138], [0.471, 6.249, -13.085], [-1.777, 4.927, -13.092], [2.275, 2.687, -13.06], [-0.093, 4.663, -12.444], [1.822, 1.193, -12.348], [-1.111, 6.416, -12.278], [-3.282, 5.004, -11.565], [-1.613, 2.766, -11.549], [0.065, 4.123, -11.124], [-1.3, 6.655, -10.876], [-4.514, 6.415, -10.954], [-2.994, 3.686, -10.179], [1.848, 3.098, -10.948], [3.568, 4.034, -10.456], [-1.388, 8.531, -10.359], [0.114, 5.628, -9.924], [-2.973, 3.965, -8.243], [3.223, 3.95, -8.473], [1.599, 2.93, -9.021], [-6.368, 5.734, -8.175], [0.076, 5.626, -7.85], [-3.233, 5.759, -7.522], [-1.546, 2.855, -7.528], [-4.811, 6.956, -7.812], [-1.566, 6.697, -7.742], [0.294, 3.585, -7.712], [-3.255, 5.602, -5.508], [-1.62, 2.773, -5.54], [0.057, 5.576, -5.535], [-0.016, 0.071, -5.397], [1.585, 2.786, -5.735], [1.626, 0.924, -4.884], [-3.231, 3.738, -4.948], [-1.582, 6.568, -5.054], [3.199, 3.718, -4.925], [-0.027, 3.753, -4.897], [1.619, 0.935, -2.929], [-3.239, 3.74, -2.929], [-1.619, 6.545, -2.929], [3.239, 3.74, -2.929], [0.0, 3.74, -2.929], [-3.239, 5.61, -2.296], [-1.619, 2.805, -2.296], [0.0, 5.61, -2.296], [0.0, 0.0, -2.296], [1.619, 2.805, -2.296], [-3.239, 5.61, -0.316], [-1.619, 2.805, -0.316], [0.0, 5.61, -0.316], [0.0, 0.0, -0.316], [1.619, 2.805, -0.316], [1.619, 0.935, 0.316], [-3.239, 3.74, 0.316], [-1.619, 6.545, 0.316], [3.239, 3.74, 0.316], [0.0, 3.74, 0.316], [1.619, 0.935, 2.296], [-3.239, 3.74, 2.296], [-1.619, 6.545, 2.296], [3.239, 3.74, 2.296], [0.0, 3.74, 2.296], [-3.239, 5.61, 2.929], [-1.619, 2.805, 2.929], [0.0, 5.61, 2.929], [0.0, 0.0, 2.929], [1.619, 2.805, 2.929], [-3.234, 5.581, 4.902], [-1.624, 2.82, 4.908], [0.027, 5.602, 4.884], [-0.012, -0.011, 4.876], [1.598, 2.816, 4.874], [1.611, 0.94, 5.493], [-3.246, 3.725, 5.625], [-1.599, 6.534, 5.529], [3.227, 3.734, 5.526], [0.002, 3.749, 5.604], [1.594, 0.979, 7.417], [-1.542, 6.53, 7.456], [3.203, 3.696, 7.457], [0.017, 3.758, 7.554], [-3.262, 3.711, 7.605], [-3.242, 5.66, 8.011], [-1.599, 2.748, 8.13], [4.864, 2.809, 8.118], [1.622, 2.781, 8.267], [-0.038, 5.595, 8.398], [-3.144, 5.97, 9.876], [-1.428, 2.648, 10.034], [0.037, 0.117, 10.015], [1.696, 2.679, 10.225], [-0.344, 5.468, 10.339], [-2.409, 4.291, 10.467], [-4.762, 6.284, 10.859], [3.227, 3.735, 10.912], [0.12, 3.48, 10.985], [-1.808, 6.898, 11.041], [-2.768, 4.01, 11.776], [0.966, 5.967, 11.792], [-4.753, 6.24, 12.347], [3.375, 3.439, 12.359], [-2.141, 7.34, 12.418], [-0.06, 3.669, 12.434], [0.344, 5.322, 12.953], [-1.618, 4.219, 12.998], [2.571, 1.975, 13.02], [0.172, 0.556, 13.039], [-2.965, 5.86, 13.863], [1.58, 3.704, 13.958], [-0.852, 2.298, 13.964], [-0.551, 7.239, 13.981], [0.568, 5.466, 14.736], [-1.844, 4.074, 14.756], [2.57, 1.934, 14.799], [0.126, 0.543, 14.817], [-2.519, 2.39, 15.293], [-4.566, 5.875, 15.313], [-2.159, 7.26, 15.334], [-0.095, 3.812, 15.327], [3.351, 3.374, 16.252], [-3.495, 4.093, 16.207], [0.92, 1.986, 16.218], [-1.066, 5.503, 16.231], [-2.136, 7.292, 17.167], [-2.533, 2.392, 17.145], [-4.564, 5.894, 17.151], [-0.107, 3.797, 17.159], [0.138, 0.561, 17.691], [-1.884, 4.07, 17.682], [2.553, 1.958, 17.695], [0.551, 5.482, 17.681], [-0.502, 7.275, 18.61], [-0.905, 2.366, 18.6], [-2.931, 5.871, 18.606], [1.523, 3.773, 18.603], [0.133, 0.561, 19.528], [-1.89, 4.061, 19.521], [2.574, 1.972, 19.527], [0.534, 5.464, 19.525], [-2.131, 7.291, 20.062], [-2.538, 2.384, 20.05], [-4.558, 5.895, 20.047], [-0.114, 3.782, 20.061], [3.371, 3.398, 20.99], [-3.525, 4.073, 20.968], [0.944, 1.991, 20.966], [-1.1, 5.471, 20.992]]}, "structure_relaxed_in_r2scan": {"lattice_angstrom": [[4.858, 2.805, 0.0], [-6.478, 5.61, 0.0], [-4.407, 1.346, 37.112]], "species": ["B", "B", "B", "B", "B", "B", "B", "B", "Os", "Os", "Os", "Os", "B", "B", "B", "B", "B", "B", "B", "Zn", "Zn", "O", "O", "O", "O", "Zn", "O", "Zn", "Zn", "Zn", "Zn", "O", "O", "O", "O", "O", "Zn", "Zn", "Zn", "Zn", "Zn", "Zn", "Zn", "Zn", "O", "O", "O", "O", "O", "Zn", "Zn", "Zn", "Zn", "Zn", "O", "O", "O", "O", "O", "Zn", "Zn", "Zn", "Zn", "Zn", "O", "O", "O", "O", "O", "Zn", "Zn", "Zn", "Zn", "Zn", "O", "O", "O", "O", "O", "Zn", "Zn", "Zn", "Zn", "Zn", "O", "O", "O", "O", "O", "Zn", "Zn", "Zn", "Zn", "Zn", "O", "O", "O", "O", "O", "Zn", "Zn", "Zn", "Zn", "Zn", "O", "O", "O", "O", "O", "B", "O", "B", "B", "B", "B", "B", "B", "B", "B", "Os", "Os", "Os", "Os", "B", "B", "B", "B", "B", "B", "B", "B", "Os", "Os", "Os", "Os", "B", "B", "B", "B", "B", "B", "B", "B", "Os", "Os", "Os", "Os", "B", "B", "B", "B", "B", "B", "B", "B", "Os", "Os", "Os", "Os"], "cartesian_positions_angstrom": [[-0.102, 4.564, -15.246], [-4.612, 6.611, -15.199], [-2.204, 8.005, -15.116], [-2.555, 3.15, -15.196], [0.1, 1.25, -14.666], [-1.877, 4.798, -14.718], [0.548, 6.247, -14.69], [2.501, 2.647, -14.59], [-0.851, 3.093, -13.881], [1.488, 4.526, -13.816], [-5.43, 5.153, -13.71], [-2.986, 6.508, -13.755], [0.42, 1.596, -12.972], [0.466, 6.158, -12.943], [-1.803, 4.792, -12.974], [2.095, 2.598, -12.864], [-0.135, 4.624, -12.308], [1.883, 1.095, -12.148], [-1.15, 6.24, -12.19], [-3.348, 4.853, -11.508], [-1.507, 2.748, -11.366], [0.028, 4.128, -10.969], [-1.394, 6.558, -10.816], [-4.561, 6.232, -10.778], [-2.98, 3.571, -10.128], [1.893, 3.268, -10.86], [3.742, 4.002, -10.285], [-1.785, 8.43, -11.404], [0.056, 5.666, -9.815], [-2.887, 3.876, -8.19], [3.362, 3.852, -8.357], [1.702, 2.865, -8.942], [-6.324, 5.743, -7.669], [0.094, 5.662, -7.823], [-3.239, 5.718, -7.648], [-1.42, 2.842, -7.518], [-4.771, 6.574, -8.634], [-1.588, 6.663, -7.794], [0.442, 3.577, -7.606], [-3.266, 5.682, -5.576], [-1.617, 2.807, -5.534], [0.049, 5.621, -5.524], [0.052, 0.144, -5.608], [1.646, 2.893, -5.613], [1.653, 1.016, -4.906], [-3.235, 3.808, -4.96], [-1.587, 6.618, -5.053], [3.282, 3.759, -4.894], [-0.057, 3.808, -4.855], [1.619, 0.935, -2.929], [-3.239, 3.74, -2.929], [-1.619, 6.545, -2.929], [3.239, 3.74, -2.929], [0.0, 3.74, -2.929], [-3.239, 5.61, -2.296], [-1.619, 2.805, -2.296], [0.0, 5.61, -2.296], [0.0, 0.0, -2.296], [1.619, 2.805, -2.296], [-3.239, 5.61, -0.316], [-1.619, 2.805, -0.316], [0.0, 5.61, -0.316], [0.0, 0.0, -0.316], [1.619, 2.805, -0.316], [1.619, 0.935, 0.316], [-3.239, 3.74, 0.316], [-1.619, 6.545, 0.316], [3.239, 3.74, 0.316], [0.0, 3.74, 0.316], [1.619, 0.935, 2.296], [-3.239, 3.74, 2.296], [-1.619, 6.545, 2.296], [3.239, 3.74, 2.296], [0.0, 3.74, 2.296], [-3.239, 5.61, 2.929], [-1.619, 2.805, 2.929], [0.0, 5.61, 2.929], [0.0, 0.0, 2.929], [1.619, 2.805, 2.929], [-3.238, 5.59, 4.909], [-1.633, 2.836, 4.911], [0.023, 5.615, 4.892], [-0.011, -0.002, 4.882], [1.592, 2.826, 4.882], [1.611, 0.95, 5.497], [-3.251, 3.736, 5.637], [-1.606, 6.541, 5.529], [3.226, 3.748, 5.508], [-0.008, 3.759, 5.598], [1.591, 0.996, 7.43], [-1.562, 6.538, 7.464], [3.203, 3.733, 7.441], [-0.014, 3.794, 7.553], [-3.279, 3.728, 7.628], [-3.256, 5.679, 8.062], [-1.61, 2.766, 8.175], [4.849, 2.823, 8.108], [1.609, 2.825, 8.234], [-0.057, 5.619, 8.438], [-3.181, 5.953, 9.939], [-1.444, 2.667, 10.082], [-0.019, 0.073, 10.003], [1.68, 2.839, 10.164], [-0.346, 5.492, 10.378], [-2.483, 4.271, 10.535], [-4.864, 6.469, 10.763], [3.243, 3.722, 10.958], [0.097, 3.512, 11.017], [-1.802, 6.87, 11.075], [-2.788, 3.948, 11.852], [0.894, 5.978, 11.879], [-4.916, 6.539, 12.196], [3.38, 3.407, 12.424], [-2.117, 7.301, 12.468], [-0.048, 3.641, 12.488], [0.311, 5.266, 13.017], [-1.628, 4.181, 13.038], [2.637, 1.89, 13.013], [0.194, 0.462, 13.036], [-2.882, 5.809, 14.03], [1.609, 3.656, 13.992], [-0.845, 2.244, 13.986], [-0.507, 7.19, 14.095], [0.592, 5.408, 14.759], [-1.811, 4.013, 14.783], [2.592, 1.907, 14.816], [0.163, 0.525, 14.833], [-2.515, 2.361, 15.306], [-4.546, 5.877, 15.356], [-2.135, 7.273, 15.391], [-0.083, 3.779, 15.36], [3.373, 3.384, 16.295], [-3.495, 4.076, 16.231], [0.954, 1.974, 16.256], [-1.082, 5.478, 16.274], [-2.112, 7.296, 17.204], [-2.54, 2.38, 17.175], [-4.544, 5.892, 17.189], [-0.108, 3.777, 17.187], [0.168, 0.548, 17.725], [-1.869, 4.03, 17.726], [2.581, 1.95, 17.723], [0.556, 5.441, 17.721], [-0.461, 7.264, 18.638], [-0.923, 2.332, 18.639], [-2.889, 5.86, 18.619], [1.506, 3.739, 18.647], [0.178, 0.555, 19.539], [-1.88, 4.034, 19.55], [2.613, 1.958, 19.532], [0.536, 5.434, 19.553], [-2.101, 7.281, 20.076], [-2.538, 2.361, 20.086], [-4.523, 5.896, 20.066], [-0.13, 3.783, 20.115], [3.429, 3.404, 20.972], [-3.535, 4.048, 20.967], [0.99, 2.023, 20.956], [-1.112, 5.453, 21.057]]}}], "notes_on_the_results": {"notes": ["in cells 1 and 2 the two interfaces together hold much more O than the semiconductor's formula gives, as the search could add and remove atoms; a real contact with less O to draw on could have another barrier", "at electron barriers under 0.37 eV the Fermi level is inside r²SCAN's own conduction band, whose electrons may hold the barrier up", "the search could add or remove atoms at the chemical potentials given, as if from a reservoir, and the interface energy includes what that gained; had the two crystals been their only source, with pure elements left over, the same cells would give 2.04 J/m², or less if those elements reacted in turn"]}, "run_times": ["structure search with the learned potential PET-MAD, 3 runs (87 to 159 atoms): 503 to 1,038 s each on 16 vCPUs (AMD EPYC).", "r²SCAN relaxation in our DFT code, 3 runs (87 to 159 atoms): 309 to 822 s each on 16 vCPUs (Intel Xeon).", "r²SCAN single point in our DFT code (87 atoms): 240 s on 16 vCPUs (Intel Xeon).", "r²SCAN single point in our DFT code, 2 runs (118 to 159 atoms): 74 to 207 s each on 16 vCPUs (Intel Xeon)."]}